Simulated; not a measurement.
{"formula": "Ba2LaInS5", "space_group": "Cmc2_1", "property": "orbital make-up of the electronic states", "method": {"name": "r²SCAN+rVV10, with Löwdin's projections of the states", "program": "our DFT code", "known_error": "In our tests on 61 crystals, our DFT code and VASP agreed within 0.05 eV on a centre and 1 point on a share nine times in ten, but another choice of orbitals often changes a share by 10 to 60% of itself, and typically moves a centre by 0.1 eV, or by 0.3 for an early metal's d and 0.7 for a metal's p."}, "notes": ["Our DFT code projects the states on free atoms' orbitals, made orthogonal by Löwdin's method, and our own script averages over energy, so counts and shares are approximate.", "A shell's centre is the mean energy of the middle 80% of its filled states, over all its element's atoms, and its marks are the means around their 10% and 90% points. Its count includes its share of the bonds, so a formally empty shell has one too.", "Energies are from the valence-band top, and states are counted down to −12 eV, or −17 for Ba 5p, La 5d, In 5s, In 5p and S 3p. A shell may have gaps between its marks, so its centre is a mean and needn't be a level. Weight in a distant band can pull a mark far out, and the centre too.", "The shares of the highest filled and the lowest empty state are means over any states that are degenerate with them. Those within 0.3 eV can differ, since a flatter band nearby can outweigh that state.", "The rest of the states lies in shells that aren't named, such as most elements' outer s, or in no orbital, as between the atoms. Most metals' empty p shells aren't projected on, so their neighbours' counts and shares take in part of that weight.", "The empty d shell of Ba is projected on for the shares, and not for the counts.", "The d shells of Ba and La are wide enough to take in part of the neighbours' states, so their weight in the filled states can be too high.", "The f shell of La is empty in the free atom, so its count is mixed in from other states, and its weight in the filled states depends much on the projection.", "These states are calculated without spin–orbit coupling, which would split Ba 5p and In 5p.", "The remaining notes are on the crystal's structure and ground state.", "The gap in r²SCAN+rVV10 is typically 20 to 30% too narrow, by our tests."], "values": {"filled_shells": {"Ba 5p": {"electrons_per_atom": 6.0, "centre_eV": -11.57, "lower_mark_eV": -12.2, "upper_mark_eV": -10.4}, "La 5d": {"electrons_per_atom": 1.8, "centre_eV": null, "lower_mark_eV": null, "upper_mark_eV": -0.7}, "La 4f": {"electrons_per_atom": 0.2, "centre_eV": -0.78, "lower_mark_eV": -4.1, "upper_mark_eV": -0.2}, "In 5s": {"electrons_per_atom": 1.0, "centre_eV": -5.86, "lower_mark_eV": -12.2, "upper_mark_eV": -3.8}, "In 5p": {"electrons_per_atom": 1.6, "centre_eV": null, "lower_mark_eV": null, "upper_mark_eV": -1.6}, "S 3p": {"electrons_per_atom": 5.0, "centre_eV": -1.3, "lower_mark_eV": -3.2, "upper_mark_eV": -0.4}}, "shares_within_0.3_eV_of_the_valence_band_top_percent": {"S 3p": 90, "Ba 5d": 3, "La 4f": 2, "La 5d": 2, "the rest": 3}, "shares_within_0.3_eV_of_the_conduction_band_bottom_percent": {"In 5s": 39, "S 3p": 24, "In 5p": 10, "Ba 5d": 5, "La 5d": 3, "La 4f": 1, "the rest": 18}, "shares_of_the_highest_filled_state_percent": {"S 3p": 91, "La 4f": 4, "Ba 5d": 2, "La 5d": 1, "the rest": 2}, "shares_of_the_lowest_empty_state_percent": {"In 5s": 39, "S 3p": 20, "In 5p": 9, "Ba 5d": 6, "La 5d": 3, "the rest": 23}}, "structure": {"cell": {"a": 4.232, "b": 18.173, "c": 12.894}, "sites": [["Ba", "4a", 0, 0.1118, 0], ["Ba", "4a", 0, 0.1312, 0.3706], ["La", "4a", 0, 0.2122, 0.6669], ["In", "4a", 0, 0.4569, 0.2416], ["S", "4a", 0, 0.0461, 0.6359], ["S", "4a", 0, 0.2882, 0.0197], ["S", "4a", 0, 0.3214, 0.3154], ["S", "4a", 0, 0.365, 0.6831], ["S", "4a", 0, 0.493, 0.9148]], "relaxed_in": "r²SCAN+rVV10", "starting_structure": "a calculated one from the Alexandria database"}, "ground_state": {"method": "r²SCAN+rVV10", "program": "our DFT code", "energy_above_hull_meV_per_atom": 24, "magnetic_order": "none"}, "notes_on_the_results": {"notes": ["Part of La 5d lies far down, among the s bands, which pull its lower mark down to −11.1 eV, and can pull its centre too, which comes out at −2.76 eV, so neither is given as a value.", "Part of In 5p lies far down, among the s bands, which pull its lower mark down to −12.4 eV, and can pull its centre too, which comes out at −5.35 eV, so neither is given as a value.", "The highest energy at which Ba 5p holds most of the states is −11.34 eV, with no empty range between that and the next filled states."]}, "run_times": {"this_property": ["Our DFT code, r²SCAN+rVV10 single point with density of states, 2 runs (18 atoms, 108 k-points, 980-point k-mesh for the density of states): 2.2 to 2.3 min each on 16 vCPUs (AMD EPYC).", "Of these, the runs added for the analysis of the shells (methods run: r²SCAN+rVV10) used 35 vCPU-minutes.", "Of these, the runs added for the analysis of the band edges (methods run: r²SCAN+rVV10) used 36 vCPU-minutes.", "A calculation may also rest on runs that weren't added for it."]}}